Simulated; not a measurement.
{"formula": "K3SiPo3", "space_group": "C2/m", "property": "relaxed structure and formation energy", "method": {"name": "r²SCAN+rVV10", "program": "our DFT code", "known_error": "On compounds with a large volume per atom in our tests, it missed measured formation enthalpies by 0.06 eV per atom and volumes by 1.7% on average."}, "notes": ["A learned potential took the relaxation's first steps, and DFT finished it. No distortion of lower symmetry was looked for, except any that an order of spins or orbitals brings, so the crystal may be unstable against one.", "The values with spin–orbit coupling rest on a further run, with no atom moved. All the others leave it out. In our tests on six compounds, our DFT code and VASP differed by 0.01 eV per atom on average in the coupling's effect on the formation energy.", "The hull is built from a list of measured and predicted phases of these elements, in the same method. Most of those were relaxed by a learned potential and then loosely by DFT, which in a few left the potential's cell as it was.", "Without spin–orbit coupling, which lowers free atoms of Tl, Pb, Bi and Po, the cohesive energy is too high.", "The density takes Po's mass number as 209.", "A label such as K1 counts that element's sites, in the structure's order.", "Nearly all the compounds of Po from which the hull is built are copies of like elements' compounds, so a missing competing phase is likelier than usual.", "Polonium has no stable isotope, so this crystal is radioactive.", "Without spin–orbit coupling, the gap in r²SCAN+rVV10 of a compound of Pb, Bi or Po can be far wider than the real one, as it is in PbTe and Bi₂Te₃.", "With spin–orbit coupling a gap in r²SCAN+rVV10 is usually too narrow, so it needn't be nearer the real one than the gap without."], "caution": "Some of these results are doubtful; see the notes after them.", "values": {"formation_energy_eV_per_atom": -0.781, "energy_above_hull_meV_per_atom": 0, "cohesive_energy_eV_per_atom": 2.91, "band_gap_eV": 1.54, "gap_is_direct": false, "least_direct_gap_eV": 1.82, "density_g_per_cm3": 4.72, "volume_Å3_per_atom": 38.81, "magnetic_order": "none", "formation_energy_with_spin_orbit_eV_per_atom": -0.709, "band_gap_with_spin_orbit_eV": 1.23, "least_direct_gap_with_spin_orbit_eV": 1.44, "dimensions_of_bonding": 3, "is_polar": false, "nearest_neighbours_Å": {"Si–Si": 2.39, "Si–Po": 2.62, "K–Po": 3.5}, "neighbours": {"K1": "6 Po (2 at 3.53, 2 at 3.64 and 2 at 3.84 Å), 2 Si at 4.12 Å and 4 K (2 at 4.25 and 2 at 4.43 Å) [2 more Si at 4.67 Å]", "K2": "6 Po (2 at 3.50, 2 at 3.57 and 2 at 3.74 Å), 5 K (1 at 4.22, 2 at 4.25 and 2 at 4.41 Å) and 2 Si at 4.32 Å", "K3": "6 Po at 3.56 to 3.77 Å, 5 K (1 at 3.77, 2 at 4.41 and 2 at 4.43 Å) and 1 Si at 4.11 Å [1 more Si at 4.47 Å]", "Si": "1 Si at 2.39 Å and 3 Po (2 at 2.62 and 1 at 2.65 Å)", "Po1": "1 Si at 2.65 Å and 6 K at 3.56 to 3.77 Å", "Po2": "1 Si at 2.62 Å and 6 K at 3.50 to 3.84 Å"}, "lowest_mixture_of_other_formulas": [{"formula": "KPo", "space_group": "Pbam", "share_of_atoms": 0.857, "formation_energy_eV_per_atom": -0.887, "structure_is_by_analogy": true}, {"formula": "Si", "share_of_atoms": 0.143}], "energy_above_that_mixture_meV_per_atom": -21}, "structure": {"cell": {"a": 9.818, "b": 13.814, "c": 8.977, "beta": 116.81}, "sites": [["K", "4e", 0.25, 0.25, 0], ["K", "4h", 0, 0.1529, 0.5], ["K", "4i", 0.2981, 0, 0.3283], ["Si", "4i", 0.3934, 0, 0.864], ["Po", "4i", 0.1325, 0, 0.8839], ["Po", "8j", 0.1004, 0.3447, 0.3013]], "relaxed_in": "r²SCAN+rVV10", "before_relaxation": {"source": "a guess, made by putting other elements into another crystal's structure, with its cell estimated from like compounds, by learned potentials and a fit to DFT's volumes", "space_group": "C2/m", "cell": {"a": 9.838, "b": 14.015, "c": 9.017, "beta": 117.14}, "sites": [["K", "4e", 0.25, 0.25, 0], ["K", "4h", 0, 0.1554, 0.5], ["K", "4i", 0.2964, 0, 0.3266], ["Si", "4i", 0.3944, 0, 0.8644], ["Po", "4i", 0.1353, 0, 0.8831], ["Po", "8j", 0.0991, 0.3482, 0.3008]]}}, "notes_on_the_results": {"notes": ["The formation energy is relative to bcc K, diamond Si and simple cubic Po.", "Another structure of this formula, one built by analogy with a form of K₃GeTe₃, in space group C2/c, is level with the crystal, and has nearly the same volume.", "The relaxed crystal is itself among the listed phases, one built by analogy with a form of K₃SiTe₃.", "No moments survive from a start with parallel spins.", "The band gap is indirect, from the zone-boundary point k = (0, 1, 0) to a point near k = (0.33, 0, 0.33). The least direct gap lies at a point near k = (0.35, 0, 0.32). Here k is in the reciprocal axes of the conventional cell."]}, "run_times": {"relaxation_and_ground_state": ["The learned potential PET-MAD, first guess at the structure, which DFT may not use (14 atoms): 10 s on 4 vCPUs (AMD EPYC).", "Our DFT code, r²SCAN+rVV10 single point (14 atoms, 3×3×3 k-mesh, spin-polarised): 45 s on 16 vCPUs (Intel Xeon).", "Our DFT code, r²SCAN+rVV10 single point (14 atoms, 16 k-points): 36 s on 4 vCPUs (Intel Xeon).", "Our DFT code, r²SCAN+rVV10 relaxation, 2 runs (14 atoms): 22 s (84 k-points, 2 steps) and 2.9 min (3×3×3 k-mesh, 14 steps) on 16 vCPUs.", "Our DFT code, r²SCAN+rVV10 single point with band energies, 2 runs (14 atoms, 3×3×3 k-mesh): 16 s (bands at 16 k-points) and 56 s (bands at 53 k-points) on 16 vCPUs (Intel Xeon).", "Our DFT code, r²SCAN+rVV10+SOC single point with band energies, 2 runs (14 atoms, 16 k-points): 98 s (bands at 13 k-points) and 23 min (with a search for the band edges over many further k-points) on 16 vCPUs (Intel Xeon).", "Together these used 7.9 vCPU-hours."]}}